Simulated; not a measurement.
{"formula": "SiC", "space_group": "P6_3mc", "property": "point defect", "of": {"defect": "Ti on Si's site"}, "method": {"name": "r²SCAN supercell at one k-point, searched from several starting structures in PBEsol, corrected for its size, and set against HSE06's band edges, with the energies of the states that are stable or nearly so from a larger supercell of 156 atoms", "program": "VASP 6.6.1, with our DFT code for the band edges and the permittivity, and pydefect 0.10.1 for the correction", "known_error": "This sort of defect wasn't checked systematically, but donors' levels deeper than 0.1 eV were 0.4 eV from measured ones on average, and anion vacancies' 0.6 eV; formation energies were 0.5 eV off for Schottky and Frenkel pairs, nearly all in halides, and a like calculation of neutral oxygen vacancies was 0.8 eV off; those tests had no larger supercell."}, "notes": ["Charges from +2 to −4 were calculated, in a supercell of 64 atoms whose images lie 9.6 Å apart. There, at one mean-value k-point, away from Γ, VASP relaxed 27 defect structures with PBEsol, and then, with r²SCAN, the best at each charge that the defect held. A relaxation stops, often at its first step in the second functional, once it is predicted to gain under 4 meV more in the first or 8 meV in the second, and that gain is counted. One that runs out of steps may have up to 50 meV left. The size correction (after Kumagai and Oba) uses a static permittivity of 9.6 to 10.7 by axis.", "Where Ti has a partly filled d or f shell, its levels are less sure, since r²SCAN misplaces such a shell.", "The remaining notes are on the crystal's structure and ground state.", "The gap in r²SCAN is typically 20 to 30% too narrow, by our tests."], "caution": "Some of these results are doubtful; see the notes after them.", "structure": {"cell": {"a": 3.075, "c": 5.048}, "sites": [["Si", "2b", "1/3", "2/3", 0], ["C", "2b", "1/3", "2/3", 0.3758]], "relaxed_in": "r²SCAN", "starting_structure": "a measured one from the Crystallography Open Database"}, "values": {"host_band_gap_eV": 3.16, "stable_charges": [0, -1], "transition_levels": [{"charges": "0/-1", "above_valence_band_eV": 3.09, "below_conduction_band_eV": 0.08}], "formation_energy_with_fermi_level_at_valence_band_top_eV": {"0": 2.31, "-1": 5.4, "-2": 9.21}, "formation_energy_with_fermi_level_in_mid_gap_eV": 2.31, "growth_for_these_energies": {"favours_the_defect": "most", "chemical_potentials_from_elements_at_0_K_eV": {"Ti": -1.51, "Si": -0.14}, "in_equilibrium_with": ["solid TiC from the Materials Project"]}, "unpaired_electrons": {"0": 0, "-1": 1}}, "measured": ["Measured on SiC (4H, P63mc): defect level below the conduction band 0.17 eV (for Ti, acceptor, electron trap, one of two levels).", "Measured on SiC (4H, P63mc): defect level below the conduction band 0.11 eV (for Ti, acceptor, shallower of two Ti levels).", "Measured on SiC (4H, P63mc): defect level below the conduction band 0.16 eV (for Ti, acceptor)."], "ground_state": {"method": "r²SCAN", "program": "our DFT code", "energy_above_hull_meV_per_atom": 0, "magnetic_order": "none"}, "notes_on_the_results": {"notes": ["Aligned by the mean electrostatic potential, HSE06's valence-band top lies 0.48 eV below r²SCAN's, and its conduction-band bottom 0.02 eV above r²SCAN's, whose gap is 2.66 eV with the supercell's settings. Unless it is said below, a deep level stays put while those edges move, so its depth changes by that edge's shift.", "With r²SCAN, VASP also relaxed the states that are stable or nearly so in a larger supercell, of 156 atoms whose images lie 12.2 Å apart, and corrected them likewise. That changed their energies by +0.11 eV at 0 and +0.05 eV at −1. The results include those changes, while the structures and any other state's energy are the first cell's. Counting from the valence-band top, the first cell alone gave (0/−1) at 3.15 eV. A still larger cell might move the formation energy by up to as much again, either way.", "At a charge of 0, it has 4 C at 2.00 to 2.03 Å, where Si had 4 C at 1.89 Å. At a charge of −1, with one unpaired electron and 83% of the atoms' spin on one Ti, it has 4 C at 2.03 to 2.09 Å, where Si had 4 C at 1.89 Å.", "With the Fermi level at the valence-band top, the formation energy is 13.94 eV at a charge of −3 and 19.07 eV at −4. By these runs those charges are never stable, and in a larger cell the defect may not keep them.", "The level (0/−1) lies so near the conduction-band bottom that the charge −1 may not be stable. An electron that might trap itself beside it wasn't sought. Only the nearest neighbours are listed, so longer bonds may be left out. HSE06 often makes so wide a gap too narrow, by a few tenths of an eV or, in the widest, by over 2 eV, so levels may lie further from one edge or both than is given, and one just inside the true gap may be missed. The edges' error also passes into the formation energies of charged states, and of those with a shallow or localised carrier.", "Another form of this crystal is 4 meV per atom lower, so this one may be unstable to a distortion that this supercell can't hold.", "The remaining notes are on the crystal's structure and ground state.", "Another structure of this formula is level with the crystal within the error of its estimate. The estimate rests on a stored DFT result in VASP's r²SCAN, shifted by a fit to the scale of our DFT code's r²SCAN. Only the shift depends on a structure that a learned potential relaxed."]}, "run_times": {"this_property": ["Our DFT code, r²SCAN single point (4 atoms, 320 k-points): 3 s on 4 vCPUs (AMD EPYC).", "Our DFT code, HSE06 single point with band energies (4 atoms, 320 k-points, bands at 1 k-point): 7 s on 16 vCPUs (AMD EPYC).", "Our DFT code, r²SCAN single point with band energies (4 atoms, 600 k-points, bands at 4 k-points): 3 s on 4 vCPUs (AMD EPYC).", "Our DFT code, r²SCAN DFPT Γ-point phonons, permittivity and Born charges with their ground state (4 atoms, 320 k-points, 320-point k-mesh for the density and further k-points of its own for the field's response): 12 s on 4 vCPUs (AMD EPYC).", "pydefect, finite-size charge corrections, 31 runs: 2 to 3 s each on 4 vCPUs (AMD EPYC), summing to 64 s.", "Its runs, timed or not, include those on the perfect crystal, and any on an element, but not those behind its hull of competing phases."]}}